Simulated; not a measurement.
{"formula": "SrAl2Te4", "space_group": "Cccm", "property": "band gap under pressure", "method": {"name": "r²SCAN+rVV10, from cells of slightly less and more volume with the shape and atoms relaxed, at 0 K", "program": "dft", "known_error": "In our tests of r²SCAN on nine mostly stiff crystals without moments, the gap's dE/d ln V was on average 1.0 eV from the measured one and its dE/dP 7 meV per GPa, though a soft crystal's error per GPa can be many times that."}, "notes": ["The slopes leave out spin–orbit coupling, which can change them.", "The remaining notes are on the crystal's structure and ground state.", "The gap in r²SCAN+rVV10 is typically 20 to 30% too narrow, by our tests.", "With spin–orbit coupling a gap in r²SCAN+rVV10 is usually too narrow, so it needn't be nearer the real one than the gap without."], "caution": "Some of these results are doubtful; see the notes after them.", "values": {"gap_slope_with_pressure_meV_per_GPa": -39.1, "gap_slope_with_log_volume_eV": 1.09, "least_direct_gap_slope_with_log_volume_eV": 0.47, "hydrostatic_bulk_modulus_GPa": 27.9}, "structure": {"cell": {"a": 6.726, "b": 11.732, "c": 11.765}, "sites": [["Sr", "4a", 0, 0, 0.25], ["Al", "8l", 0.001, 0.2571, 0], ["Te", "8k", 0.25, 0.25, 0.1723], ["Te", "8l", 0.2391, 0.9221, 0]], "relaxed_in": "r²SCAN+rVV10", "starting_structure": "a calculated one from the Alexandria database"}, "ground_state": {"method": "r²SCAN+rVV10", "program": "dft", "energy_above_hull_meV_per_atom": 0, "band_gap_eV": 1.88, "band_gap_with_spin_orbit_eV": 1.71, "magnetic_order": "none"}, "notes_on_the_results": {"notes": ["With 2% less and more volume (steps of 0.02 in ln V), and the shape and atoms relaxed, the pressure changes by +0.58 and −0.53 GPa, which is a bulk modulus of 27.9 GPa. Each 1% of volume changes a by 0.20%, b by 0.41% and c by 0.39%.", "The r²SCAN+rVV10 gap changes by −21 meV when squeezed and by +22 meV when stretched, so dE/d ln V is 1.09 eV and dE/dP is −39.1 meV per GPa.", "The least direct gap changes by −9 meV when squeezed and by +10 meV when stretched, so its dE/d ln V is 0.47 eV and its dE/dP is −16.9 meV per GPa.", "A slope of under 1 eV in the volume is within the method's error, so even its sign is unsure."]}, "run_times": {"this_property": ["r²SCAN+rVV10 relaxation in a fixed cell, 6 runs (14 atoms, 108 k-points): from 9 s (3 steps) to 35 s (4 steps) on 16 vCPUs, summing to 2.1 min.", "r²SCAN+rVV10 single point with band energies, 3 runs (14 atoms, 24 k-points, bands at 24 k-points): 8 to 23 s each on 16 vCPUs (Intel Xeon), summing to 45 s.", "Together these used 45 vCPU-minutes."]}}